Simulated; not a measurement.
{"series": "on hydroxylated monoclinic HfO₂(-111), with 2.3 terminal OH and 2.3 bridging OH per nm²: SiMe₃L binds at O–H and loses L as HL", "what_changes": "the ligand L", "about": "These values are gathered from the members' own records, and the series may have further members that aren't given here. A pair of members is compared in the methods that have both. The methods disagree on it if two put it in opposite orders, each by more than any stated margin, and it's otherwise too close to tell if one is within that margin. Signs are counted likewise. A percentage is null where the mean size is within the margin. Agreement between methods doesn't show that they're right.", "quantities": [{"quantity": "the barrier from the lowest earlier minimum on the surface to the saddle, in eV", "methods_and_checks": ["Plane-wave PAW DFT on slabs in the DFT code, with no zero-point terms. A learned potential proposed the structures, r²SCAN+rVV10 converged them, and any other method is a single point on those. This sort of step missed our check against measurements. Against 4 measured apparent activation energies, of silanes with silica's OH and of water with Al–CH₃, with zero-point terms added, r²SCAN+rVV10 was off by 0.27 eV on average (31% of their mean size), and too low in 2. On the same structures the error was 0.26 eV (30%) in HSE06-D3(BJ), 0.28 eV (33%) in rev-vdW-DF2, 0.48 eV (56%) in RPBE. Of 5 differences over 0.3 eV between those cases, r²SCAN+rVV10 had the right sign in 3, and was off by 0.45 eV (55%) on average. One reference was measured in supercritical CO₂, and one is our slope through two measured rates. No barrier of a metal precursor, or on a nitride, was checked. As a rough test of energies, one molecule's ligand exchanges in r²SCAN+rVV10 released this share of a whole cycle's measured heat, which includes the film's condensation: 72% for Al₂O₃. RPBE has no dispersion term, so can put a state that dispersion binds, as it does a large adsorbed molecule, far too high. The methods' agreement is therefore also counted without it."], "members": [{"member": "Cl", "note": "Its own record lists a doubt. Its barrier is out of a deeper well, in which a ligand has passed to the surface. Its saddle is very loose, or another motion's.", "r²SCAN+rVV10": 1.11, "HSE06-D3(BJ)": 1.08, "rev-vdW-DF2": 1.01, "RPBE": 0.98, "ωB97M-V": 1.19}, {"member": "NC₄H₈", "note": "Its own record lists a doubt. It counts from the gas bound at another site.", "r²SCAN+rVV10": 1.13, "HSE06-D3(BJ)": 1.12, "rev-vdW-DF2": 0.91, "RPBE": 0.44, "ωB97M-V": 1.26}, {"member": "NEt₂", "note": "Its own record lists a doubt.", "r²SCAN+rVV10": 0.79, "HSE06-D3(BJ)": 0.86, "rev-vdW-DF2": 0.82, "RPBE": 1.3, "ωB97M-V": 0.78}, {"member": "NHSiMe₃", "note": "Its own record lists a doubt. It counts from the gas bound at another site.", "r²SCAN+rVV10": 0.91, "HSE06-D3(BJ)": 0.86, "rev-vdW-DF2": 0.83, "RPBE": 0.83, "ωB97M-V": 1.03}, {"member": "NMe₂", "note": "Its own record lists a doubt. It counts from the gas bound at another site.", "r²SCAN+rVV10": 0.75, "HSE06-D3(BJ)": 0.81, "rev-vdW-DF2": 0.65, "RPBE": 0.65, "ωB97M-V": 0.77}, {"member": "OEt", "note": "Other bonds changed too, so its value isn't this step's."}, {"member": "OMe", "note": "Only a part of the step has a saddle."}], "agreement": {"margin": 0.03, "all methods but RPBE": {"on_each_member's_sign": {"agree": 5, "disagree": 0}, "on_each_pair's_order": {"agree": 7, "disagree": 1, "too_close_to_tell": 2}}, "all methods": {"on_each_member's_sign": {"agree": 5, "disagree": 0}, "on_each_pair's_order": {"agree": 3, "disagree": 6, "too_close_to_tell": 1}}, "HSE06-D3(BJ) against r²SCAN+rVV10": {"on_each_member's_sign": {"agree": 5, "disagree": 0}, "on_each_pair's_order": {"agree": 8, "disagree": 0, "too_close_to_tell": 2}, "mean_difference": 0.008, "mean_absolute_difference_as_percent_of_the_mean_size": 4.7, "mean_absolute_difference_in_changes_between_members_as_percent_of_their_mean_size": 30.6}, "rev-vdW-DF2 against r²SCAN+rVV10": {"on_each_member's_sign": {"agree": 5, "disagree": 0}, "on_each_pair's_order": {"agree": 8, "disagree": 0, "too_close_to_tell": 2}, "mean_difference": -0.094, "mean_absolute_difference_as_percent_of_the_mean_size": 11.3, "mean_absolute_difference_in_changes_between_members_as_percent_of_their_mean_size": 48.1}, "ωB97M-V against r²SCAN+rVV10": {"on_each_member's_sign": {"agree": 5, "disagree": 0}, "on_each_pair's_order": {"agree": 8, "disagree": 0, "too_close_to_tell": 2}, "mean_difference": 0.068, "mean_absolute_difference_as_percent_of_the_mean_size": 7.7, "mean_absolute_difference_in_changes_between_members_as_percent_of_their_mean_size": 35.2}, "RPBE against r²SCAN+rVV10": {"on_each_member's_sign": {"agree": 5, "disagree": 0}, "on_each_pair's_order": {"agree": 4, "disagree": 5, "too_close_to_tell": 1}, "mean_difference": -0.098, "mean_absolute_difference_as_percent_of_the_mean_size": 32.2, "mean_absolute_difference_in_changes_between_members_as_percent_of_their_mean_size": 226.9}}}, {"quantity": "the largest rise on the whole way from the reactants to the products, any desorption included, in eV", "methods_and_checks": ["Plane-wave PAW DFT on slabs in the DFT code, with no zero-point terms. A learned potential proposed the structures, r²SCAN+rVV10 converged them, and any other method is a single point on those. This sort of step missed our check against measurements. Against 4 measured apparent activation energies, of silanes with silica's OH and of water with Al–CH₃, with zero-point terms added, r²SCAN+rVV10 was off by 0.27 eV on average (31% of their mean size), and too low in 2. On the same structures the error was 0.26 eV (30%) in HSE06-D3(BJ), 0.28 eV (33%) in rev-vdW-DF2, 0.48 eV (56%) in RPBE. Of 5 differences over 0.3 eV between those cases, r²SCAN+rVV10 had the right sign in 3, and was off by 0.45 eV (55%) on average. One reference was measured in supercritical CO₂, and one is our slope through two measured rates. No barrier of a metal precursor, or on a nitride, was checked. As a rough test of energies, one molecule's ligand exchanges in r²SCAN+rVV10 released this share of a whole cycle's measured heat, which includes the film's condensation: 72% for Al₂O₃. RPBE has no dispersion term, so can put a state that dispersion binds, as it does a large adsorbed molecule, far too high. The methods' agreement is therefore also counted without it."], "members": [{"member": "Cl", "note": "Its own record lists a doubt. Its barrier is out of a deeper well, in which a ligand has passed to the surface.", "r²SCAN+rVV10": 1.25, "HSE06-D3(BJ)": 1.27, "rev-vdW-DF2": 1.08, "RPBE": 1.28, "ωB97M-V": 1.26}, {"member": "NC₄H₈", "note": "Its own record lists a doubt. It counts from the gas bound at another site.", "r²SCAN+rVV10": 1.13, "HSE06-D3(BJ)": 1.12, "rev-vdW-DF2": 0.91, "RPBE": 1.26, "ωB97M-V": 1.26}, {"member": "NEt₂", "note": "Its own record lists a doubt.", "r²SCAN+rVV10": 0.79, "HSE06-D3(BJ)": 0.86, "rev-vdW-DF2": 0.82, "RPBE": 1.82, "ωB97M-V": 0.78}, {"member": "NHSiMe₃", "note": "Its own record lists a doubt.", "r²SCAN+rVV10": 1.29, "HSE06-D3(BJ)": 1.41, "rev-vdW-DF2": 1.07, "RPBE": 1.77, "ωB97M-V": 1.38}, {"member": "NMe₂", "note": "Its own record lists a doubt. It counts from the gas bound at another site.", "r²SCAN+rVV10": 0.75, "HSE06-D3(BJ)": 0.81, "rev-vdW-DF2": 0.65, "RPBE": 1.28, "ωB97M-V": 0.77}, {"member": "OEt", "note": "Other bonds changed too, so its value isn't this step's."}, {"member": "OMe", "note": "Its own record lists a doubt. It counts from the gas bound at another site. Its largest rise ends at a product far above its lowest.", "r²SCAN+rVV10": 1.36, "HSE06-D3(BJ)": 1.26, "rev-vdW-DF2": 1.17, "RPBE": 1.45, "ωB97M-V": 1.39}], "agreement": {"margin": 0.03, "all methods but RPBE": {"on_each_member's_sign": {"agree": 6, "disagree": 0}, "on_each_pair's_order": {"agree": 10, "disagree": 1, "too_close_to_tell": 4}}, "all methods": {"on_each_member's_sign": {"agree": 6, "disagree": 0}, "on_each_pair's_order": {"agree": 4, "disagree": 5, "too_close_to_tell": 6}}, "HSE06-D3(BJ) against r²SCAN+rVV10": {"on_each_member's_sign": {"agree": 6, "disagree": 0}, "on_each_pair's_order": {"agree": 13, "disagree": 1, "too_close_to_tell": 1}, "mean_difference": 0.0267, "mean_absolute_difference_as_percent_of_the_mean_size": 5.8, "mean_absolute_difference_in_changes_between_members_as_percent_of_their_mean_size": 29.6}, "rev-vdW-DF2 against r²SCAN+rVV10": {"on_each_member's_sign": {"agree": 6, "disagree": 0}, "on_each_pair's_order": {"agree": 14, "disagree": 0, "too_close_to_tell": 1}, "mean_difference": -0.145, "mean_absolute_difference_as_percent_of_the_mean_size": 14.2, "mean_absolute_difference_in_changes_between_members_as_percent_of_their_mean_size": 34.9}, "ωB97M-V against r²SCAN+rVV10": {"on_each_member's_sign": {"agree": 6, "disagree": 0}, "on_each_pair's_order": {"agree": 12, "disagree": 0, "too_close_to_tell": 3}, "mean_difference": 0.045, "mean_absolute_difference_as_percent_of_the_mean_size": 4.4, "mean_absolute_difference_in_changes_between_members_as_percent_of_their_mean_size": 20.3}, "RPBE against r²SCAN+rVV10": {"on_each_member's_sign": {"agree": 6, "disagree": 0}, "on_each_pair's_order": {"agree": 7, "disagree": 5, "too_close_to_tell": 3}, "mean_difference": 0.382, "mean_absolute_difference_as_percent_of_the_mean_size": 34.9, "mean_absolute_difference_in_changes_between_members_as_percent_of_their_mean_size": 142.8}}}, {"quantity": "the saddle's energy from the gas, in eV"}, {"quantity": "the adsorption energy, in eV", "methods_and_checks": ["Plane-wave PAW DFT on slabs in the DFT code, with no zero-point terms. A learned potential proposed the structures, r²SCAN+rVV10 converged them, and any other method is a single point on those. This sort of step missed our check against measurements. Against 4 measured apparent activation energies, of silanes with silica's OH and of water with Al–CH₃, with zero-point terms added, r²SCAN+rVV10 was off by 0.27 eV on average (31% of their mean size), and too low in 2. On the same structures the error was 0.26 eV (30%) in HSE06-D3(BJ), 0.28 eV (33%) in rev-vdW-DF2, 0.48 eV (56%) in RPBE. Of 5 differences over 0.3 eV between those cases, r²SCAN+rVV10 had the right sign in 3, and was off by 0.45 eV (55%) on average. One reference was measured in supercritical CO₂, and one is our slope through two measured rates. No barrier of a metal precursor, or on a nitride, was checked. As a rough test of energies, one molecule's ligand exchanges in r²SCAN+rVV10 released this share of a whole cycle's measured heat, which includes the film's condensation: 72% for Al₂O₃. RPBE has no dispersion term, so can put a state that dispersion binds, as it does a large adsorbed molecule, far too high. The methods' agreement is therefore also counted without it."], "members": [{"member": "Cl", "note": "Its own record lists a doubt. Its barrier is out of a deeper well, in which a ligand has passed to the surface.", "r²SCAN+rVV10": -0.85, "HSE06-D3(BJ)": -0.95, "rev-vdW-DF2": -0.68, "RPBE": 0.31, "ωB97M-V": -0.9}, {"member": "NC₄H₈", "note": "Its own record lists a doubt.", "r²SCAN+rVV10": -1.38, "HSE06-D3(BJ)": -1.46, "rev-vdW-DF2": -1.07, "RPBE": 0.83, "ωB97M-V": -1.5}, {"member": "NEt₂", "note": "Its own record lists a doubt.", "r²SCAN+rVV10": -1.06, "HSE06-D3(BJ)": -1.2, "rev-vdW-DF2": -0.86, "RPBE": 0.52, "ωB97M-V": -1.1}, {"member": "NHSiMe₃", "note": "Its own record lists a doubt.", "r²SCAN+rVV10": -1.34, "HSE06-D3(BJ)": -1.49, "rev-vdW-DF2": -1.0, "RPBE": 1.06, "ωB97M-V": -1.47}, {"member": "NMe₂", "note": "Its own record lists a doubt.", "r²SCAN+rVV10": -1.25, "HSE06-D3(BJ)": -1.32, "rev-vdW-DF2": -0.98, "RPBE": 0.63, "ωB97M-V": -1.33}, {"member": "OEt", "note": "Its own record lists a doubt. Its barrier is out of a deeper well, in which a ligand has passed to the surface.", "r²SCAN+rVV10": -1.28, "HSE06-D3(BJ)": -1.33, "rev-vdW-DF2": -1.02, "RPBE": 0.49, "ωB97M-V": -1.38}, {"member": "OMe", "note": "Its own record lists a doubt. Its largest rise ends at a product far above its lowest.", "r²SCAN+rVV10": -1.37, "HSE06-D3(BJ)": -1.41, "rev-vdW-DF2": -1.1, "RPBE": 0.31, "ωB97M-V": -1.46}], "agreement": {"margin": 0.03, "all methods but RPBE": {"on_each_member's_sign": {"agree": 7, "disagree": 0}, "on_each_pair's_order": {"agree": 15, "disagree": 1, "too_close_to_tell": 5}}, "all methods": {"on_each_member's_sign": {"agree": 0, "disagree": 7}, "on_each_pair's_order": {"agree": 3, "disagree": 14, "too_close_to_tell": 4}}, "HSE06-D3(BJ) against r²SCAN+rVV10": {"on_each_member's_sign": {"agree": 7, "disagree": 0}, "on_each_pair's_order": {"agree": 17, "disagree": 0, "too_close_to_tell": 4}, "mean_difference": -0.09, "mean_absolute_difference_as_percent_of_the_mean_size": 7.4, "mean_absolute_difference_in_changes_between_members_as_percent_of_their_mean_size": 23.5}, "rev-vdW-DF2 against r²SCAN+rVV10": {"on_each_member's_sign": {"agree": 7, "disagree": 0}, "on_each_pair's_order": {"agree": 16, "disagree": 0, "too_close_to_tell": 5}, "mean_difference": 0.26, "mean_absolute_difference_as_percent_of_the_mean_size": 21.3, "mean_absolute_difference_in_changes_between_members_as_percent_of_their_mean_size": 32.2}, "ωB97M-V against r²SCAN+rVV10": {"on_each_member's_sign": {"agree": 7, "disagree": 0}, "on_each_pair's_order": {"agree": 17, "disagree": 0, "too_close_to_tell": 4}, "mean_difference": -0.0871, "mean_absolute_difference_as_percent_of_the_mean_size": 7.2, "mean_absolute_difference_in_changes_between_members_as_percent_of_their_mean_size": 18.7}, "RPBE against r²SCAN+rVV10": {"on_each_member's_sign": {"agree": 0, "disagree": 7}, "on_each_pair's_order": {"agree": 4, "disagree": 12, "too_close_to_tell": 5}, "mean_difference": 1.81, "mean_absolute_difference_as_percent_of_the_mean_size": 148.7, "mean_absolute_difference_in_changes_between_members_as_percent_of_their_mean_size": 225.2}}}, {"quantity": "the reaction energy, in eV", "methods_and_checks": ["Plane-wave PAW DFT on slabs in the DFT code, with no zero-point terms. A learned potential proposed the structures, r²SCAN+rVV10 converged them, and any other method is a single point on those. This sort of step missed our check against measurements. Against 4 measured apparent activation energies, of silanes with silica's OH and of water with Al–CH₃, with zero-point terms added, r²SCAN+rVV10 was off by 0.27 eV on average (31% of their mean size), and too low in 2. On the same structures the error was 0.26 eV (30%) in HSE06-D3(BJ), 0.28 eV (33%) in rev-vdW-DF2, 0.48 eV (56%) in RPBE. Of 5 differences over 0.3 eV between those cases, r²SCAN+rVV10 had the right sign in 3, and was off by 0.45 eV (55%) on average. One reference was measured in supercritical CO₂, and one is our slope through two measured rates. No barrier of a metal precursor, or on a nitride, was checked. As a rough test of energies, one molecule's ligand exchanges in r²SCAN+rVV10 released this share of a whole cycle's measured heat, which includes the film's condensation: 72% for Al₂O₃. RPBE has no dispersion term, so can put a state that dispersion binds, as it does a large adsorbed molecule, far too high. The methods' agreement is therefore also counted without it."], "members": [{"member": "Cl", "note": "Its own record lists a doubt. Its barrier is out of a deeper well, in which a ligand has passed to the surface.", "r²SCAN+rVV10": -0.36, "HSE06-D3(BJ)": -0.5, "rev-vdW-DF2": -0.26, "RPBE": 0.39, "ωB97M-V": -0.45}, {"member": "NC₄H₈", "note": "Its own record lists a doubt.", "r²SCAN+rVV10": -1.01, "HSE06-D3(BJ)": -1.14, "rev-vdW-DF2": -0.85, "RPBE": -0.41, "ωB97M-V": -1.06}, {"member": "NEt₂", "note": "Its own record lists a doubt.", "r²SCAN+rVV10": -1.16, "HSE06-D3(BJ)": -1.25, "rev-vdW-DF2": -1.0, "RPBE": -0.5, "ωB97M-V": -1.21}, {"member": "NHSiMe₃", "note": "Its own record lists a doubt.", "r²SCAN+rVV10": -0.92, "HSE06-D3(BJ)": -1.0, "rev-vdW-DF2": -0.79, "RPBE": -0.2, "ωB97M-V": -0.99}, {"member": "NMe₂", "note": "Its own record lists a doubt.", "r²SCAN+rVV10": -1.1, "HSE06-D3(BJ)": -1.21, "rev-vdW-DF2": -0.95, "RPBE": -0.36, "ωB97M-V": -1.17}, {"member": "OEt", "note": "Its own record lists a doubt. Its barrier is out of a deeper well, in which a ligand has passed to the surface.", "r²SCAN+rVV10": -0.53, "HSE06-D3(BJ)": -0.69, "rev-vdW-DF2": -0.42, "RPBE": 0.23, "ωB97M-V": -0.63}, {"member": "OMe", "note": "Its own record lists a doubt. Its largest rise ends at a product far above its lowest.", "r²SCAN+rVV10": -0.54, "HSE06-D3(BJ)": -0.7, "rev-vdW-DF2": -0.43, "RPBE": 0.22, "ωB97M-V": -0.64}], "agreement": {"margin": 0.03, "all methods but RPBE": {"on_each_member's_sign": {"agree": 7, "disagree": 0}, "on_each_pair's_order": {"agree": 20, "disagree": 0, "too_close_to_tell": 1}}, "all methods": {"on_each_member's_sign": {"agree": 4, "disagree": 3}, "on_each_pair's_order": {"agree": 19, "disagree": 1, "too_close_to_tell": 1}}, "HSE06-D3(BJ) against r²SCAN+rVV10": {"on_each_member's_sign": {"agree": 7, "disagree": 0}, "on_each_pair's_order": {"agree": 20, "disagree": 0, "too_close_to_tell": 1}, "mean_difference": -0.124, "mean_absolute_difference_as_percent_of_the_mean_size": 15.5, "mean_absolute_difference_in_changes_between_members_as_percent_of_their_mean_size": 10.2}, "rev-vdW-DF2 against r²SCAN+rVV10": {"on_each_member's_sign": {"agree": 7, "disagree": 0}, "on_each_pair's_order": {"agree": 20, "disagree": 0, "too_close_to_tell": 1}, "mean_difference": 0.131, "mean_absolute_difference_as_percent_of_the_mean_size": 16.4, "mean_absolute_difference_in_changes_between_members_as_percent_of_their_mean_size": 8.0}, "ωB97M-V against r²SCAN+rVV10": {"on_each_member's_sign": {"agree": 7, "disagree": 0}, "on_each_pair's_order": {"agree": 20, "disagree": 0, "too_close_to_tell": 1}, "mean_difference": -0.0757, "mean_absolute_difference_as_percent_of_the_mean_size": 9.4, "mean_absolute_difference_in_changes_between_members_as_percent_of_their_mean_size": 6.7}, "RPBE against r²SCAN+rVV10": {"on_each_member's_sign": {"agree": 4, "disagree": 3}, "on_each_pair's_order": {"agree": 19, "disagree": 1, "too_close_to_tell": 1}, "mean_difference": 0.713, "mean_absolute_difference_as_percent_of_the_mean_size": 88.8, "mean_absolute_difference_in_changes_between_members_as_percent_of_their_mean_size": 17.7}}}]}